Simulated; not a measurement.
{"formula": "Cs2NaAsF6", "space_group": "Fm-3m", "property": "relaxed structure and formation energy", "method": {"name": "r²SCAN", "program": "dft", "known_error": "On oxides and halides in our tests, it missed measured formation enthalpies by 0.07 eV per atom and volumes by 1% on average. Its competing phases and elements may have used any of our builds. Put on one zero, their energies agreed within 0.13 meV per atom in nine of ten, but about one magnetic run in fifty ended in another state."}, "notes": ["A learned potential took the relaxation's first steps, and DFT finished it. No distortion of lower symmetry was looked for, except any that an order of spins or orbitals brings, so the crystal may be unstable against one.", "The hull is built from a list of measured and predicted phases of these elements, in the same method. Most of those were relaxed by a learned potential and then loosely by DFT, which in a few left the potential's cell as it was.", "The formation energy is relative to bcc Cs, bcc Na, black As (not its usual form) and F₂ molecules.", "Our list of phases has no other structure of this formula, so none was compared.", "The relaxed crystal is itself among the listed phases, one from the Materials Project.", "The gap of a halide in r²SCAN is typically 25 to 35% too narrow, by our tests."], "structure": {"cell": {"a": 8.87}, "sites": [["Cs", "8c", 0.25, 0.25, 0.25], ["Na", "4a", 0, 0, 0], ["As", "4b", 0.5, 0.5, 0.5], ["F", "24e", 0.2662, 0, 0]], "relaxed_in": "r²SCAN", "before_relaxation": {"source": "a calculated one from the Materials Project", "space_group": "Fm-3m", "cell": {"a": 9.044}, "sites": [["Cs", "8c", 0.25, 0.25, 0.25], ["Na", "4a", 0, 0, 0], ["As", "4b", 0.5, 0.5, 0.5], ["F", "24e", 0.2684, 0, 0]]}}, "values": {"formation_energy_eV_per_atom": -2.691, "energy_above_hull_meV_per_atom": 52, "cohesive_energy_eV_per_atom": 3.75, "band_gap_eV": 5.04, "gap_is_direct": false, "least_direct_gap_eV": 5.13, "density_g_per_cm3": 4.55, "volume_Å3_per_atom": 17.45, "magnetic_order": "none", "dimensions_of_bonding": 3, "is_polar": false, "nearest_neighbours_Å": {"As–F": 2.07, "Na–F": 2.36, "Cs–F": 3.14}, "neighbours": {"Cs": "12 F at 3.14 Å [CsF₁₂ cuboctahedron]", "Na": "6 F at 2.36 Å [NaF₆ octahedron]", "As": "6 F at 2.07 Å [AsF₆ octahedron]", "F": "1 As at 2.07 Å, 1 Na at 2.36 Å and 4 Cs at 3.14 Å"}, "shortest_distances_of_other_pairs_Å": {"Cs–Na": 3.84}, "lowest_mixture_of_other_formulas": [{"formula": "Cs2AsF5", "space_group": "Cmcm", "share_of_atoms": 0.8, "formation_energy_eV_per_atom": -2.691, "structure_is_by_analogy": true}, {"formula": "NaF", "space_group": "Fm-3m", "share_of_atoms": 0.2, "formation_energy_eV_per_atom": -2.951, "structure_is_from": "the Materials Project"}], "energy_above_that_mixture_meV_per_atom": 52}, "notes_on_the_results": {"notes": ["Through its 6 F, Na shares corners with 6 As. Through its 6 F, As shares corners with 6 Na. That count leaves out Cs.", "No moments survive from a start with parallel spins.", "The band gap is indirect, from W to L. The least direct gap lies at L."]}, "run_times": {"relaxation_and_ground_state": ["The learned potential PET-MAD, first guess at the structure, which DFT may not use (10 atoms): 10 s on 4 vCPUs (AMD EPYC).", "r²SCAN single point, 2 runs (10 atoms): 6 s (4×4×4 k-mesh, spin-polarised) and 7 s (6×6×6 k-mesh) on 4 vCPUs (AMD EPYC).", "r²SCAN relaxation (10 atoms, 4×4×4 k-mesh, 5 steps): 7 s on 4 vCPUs (AMD EPYC).", "r²SCAN single point with band energies, 2 runs (10 atoms, 4×4×4 k-mesh): 6 s (bands at 25 k-points) and 8 s (bands at 33 k-points) on 4 vCPUs (AMD EPYC).", "Together these used 2.9 vCPU-minutes."]}}